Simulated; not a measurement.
{"material": "amorphous SiO₂/largely crystalline HfO₂ with an oxide layer of Gd", "family": "dipole layers between amorphous silica and largely crystalline hafnia", "design": {"dopant": "Gd", "codopant": null, "share": 50}, "added_cations_1e14_per_cm2": {"Gd": 7.26}, "method": "Learned potentials made this structure. NEP89 quenched the two films, and PET-MAD relaxed them, and then, with every mass set to 25 u, melted the middle of the stack at 5000 K, held it at 3200 K for 4.5 ps, cooled it to 1400 K in 9 ps and then to 100 K, and relaxed it. r²SCAN in VASP at 420 eV (PAW, Γ point, dipole correction) then relaxed it for up to 12 steps, towards 0.12 eV/Å. Atoms tagged 0 stayed where the potentials put them, and those tagged 2 moved as one body. A threshold shift is the vacuum step of a blank, which is the same stack with a layer of HfO₂, less this stack's. The learned potential is poor for open 4f shells, so it melted Y in place of Gd, and only the DFT relaxation tells the two apart. There Gd is trivalent, with its 4f electrons held in the core, so their levels are left out of the gap. Our DFT code has no PAW file of Eu, Gd or Yb with 4f in the core, so VASP calculated these cells. The undoped ones are our DFT code's.", "check_against_measurements": "This method missed its check: for six elements, differences between mean shifts were 0.32 V off, where 0.25 was allowed and predicting no change gives 0.44. That supports a large change's direction, and not its size. The other quantities are unchecked. Measured with Gd alone, in other stacks: about −0.35 V from a cap of unknown dose, though +0.11 V without the gate's silicon overlayer (Caraveo-Frescas et al., Applied Physics Letters, 2012).", "limits": "There is no silicon channel, gate metal or fixed charge, and the layer was put at the interface by hand. The potentials have no explicit long-range electrostatics. PET-MAD's energies favour large dipoles more than r²SCAN's do, so it probably exaggerates differences between layers. The slab's free faces can set its gap. The melt's height is fixed by an assumed volume for each oxide, which the added thickness mostly repeats.", "note": "This is one small glass. Its step scatters from glass to glass by 0.6 to 1.2 V, depending on the layer, so only the mean of many is a prediction. A state's shares are of its weight inside VASP's PAW spheres, and another division would give other shares.", "zero_of_the_shifts": "The blank only adds HfO₂ to HfO₂, which should shift nothing, yet its vacuum step lies 0.26 ± 0.05 V from that of the stack with no layer, for an unknown cause. So the zero of these shifts is unsure by about that much, and those from the blank were mostly more negative than the measured ones.", "threshold_shift_of_all_cells_V": {"mean": -0.396, "standard_error": 0.07, "cells": 127, "mean_from_the_stack_with_no_layer": -0.132}, "r2SCAN": {"vacuum_step_hafnia_less_silica_eV": -1.934, "slab_gap_eV": 4.036, "highest_filled_state_shares": {"O": 0.95, "Si": 0.0, "Hf": 0.02, "Gd": 0.03}, "lowest_empty_state_shares": {"O": 0.21, "Si": 0.01, "Hf": 0.39, "Gd": 0.39}, "threshold_shift_V": 0.511, "largest_force_left_eV_per_angstrom": 0.067, "dopants": {"Gd": {"effective_coordination_number": 5.33, "oxygen_bond_angstrom": 2.315, "share_of_its_oxygens_on_Si": 0.58, "share_of_its_oxygens_on_Hf": 0.61}}, "Si_O_Si_bridges": 37, "oxygens_on_one_Si": 22, "O_O_bonds": 0}, "structure_from_the_learned_potentials": {"cell_angstrom": [10.5, 10.5, 29.0], "elements": "O O Si O O O O O O Si Si O Si Si Si O O O Si O O O Si O O O Si Si O O Si O O O Si O Si O O Si O O O O O Si O Si O Si Si O O Si Si Si O O O O O Si O O O O Si Si O O O O Hf Hf O Hf O O Hf O Hf O O Hf Hf O Hf O Hf O O O O O O Hf O O O O O Hf O Hf O O Hf Hf O O Hf O O O O O O O O O Hf O O O O Hf O O Hf Hf Hf O O Hf O Hf Hf O O O O O Hf O Gd Gd Gd Gd O O O O O O Gd Gd O O Gd O O O O Gd", "tags": "10000100011111010100010000011110100100011101110110011100100100010010101011121212111122212122221111112211112121212221212212112212111122222222112211111111111111111111", "positions_angstrom": [[5.292, 4.35, 9.996], [2.27, 1.735, 8.239], [4.449, 5.534, 6.042], [8.019, 7.15, 5.049], [8.524, 3.012, 6.274], [0.415, 4.755, 10.387], [5.318, 6.712, 5.301], [0.569, 9.319, 8.489], [6.514, 10.289, 7.539], [2.962, 0.798, 9.371], [10.237, 1.31, 15.068], [5.895, 8.594, 9.608], [9.105, 2.998, 12.749], [2.584, 10.172, 11.832], [6.81, 8.898, 8.357], [7.52, 3.117, 13.098], [5.598, 1.404, 5.676], [8.343, 9.054, 8.99], [6.651, 0.181, 5.941], [6.735, 7.722, 7.247], [9.37, 0.597, 7.693], [4.859, 2.426, 18.949], [8.494, 4.187, 7.386], [1.124, 5.967, 8.165], [9.398, 8.479, 6.74], [2.342, 7.92, 7.018], [1.857, 1.486, 6.652], [9.522, 3.916, 10.052], [4.268, 1.356, 10.178], [10.396, 3.216, 19.478], [7.274, 7.16, 14.116], [7.057, 4.287, 8.087], [2.306, 7.06, 12.875], [2.818, 5.676, 5.948], [5.484, 4.293, 8.431], [1.34, 1.495, 15.399], [4.62, 2.615, 6.174], [8.17, 0.663, 5.504], [8.886, 5.684, 6.97], [4.795, 1.389, 11.764], [3.94, 2.009, 15.539], [4.809, 6.67, 11.841], [1.88, 10.378, 6.42], [3.55, 0.677, 12.623], [9.475, 2.706, 11.156], [1.096, 6.15, 9.77], [4.791, 5.529, 7.637], [1.331, 8.195, 13.487], [3.797, 4.87, 15.822], [1.972, 9.331, 7.653], [1.638, 6.504, 6.698], [8.31, 4.892, 10.621], [1.919, 0.427, 10.585], [3.313, 7.138, 11.554], [9.27, 1.555, 6.37], [6.573, 7.714, 5.627], [1.468, 9.657, 12.854], [0.367, 1.914, 6.093], [4.869, 4.063, 5.442], [9.878, 10.243, 15.35], [4.868, 2.918, 7.776], [9.285, 6.987, 6.088], [3.149, 9.836, 8.645], [5.038, 2.822, 12.478], [9.59, 3.572, 8.414], [6.321, 9.27, 5.155], [3.28, 1.919, 19.26], [9.541, 9.507, 7.996], [3.496, 8.817, 11.425], [3.066, 2.214, 5.854], [2.628, 6.365, 10.322], [0.346, 6.641, 5.696], [4.682, 4.536, 19.822], [9.241, 7.021, 18.496], [3.364, 8.233, 16.884], [3.127, 0.65, 22.414], [6.807, 0.417, 20.258], [8.377, 9.741, 21.935], [4.57, 7.992, 18.387], [6.626, 7.336, 23.948], [8.489, 4.204, 19.736], [10.279, 7.769, 13.436], [10.08, 5.717, 20.141], [5.606, 5.56, 16.266], [10.126, 5.897, 22.425], [3.123, 4.523, 23.898], [8.38, 3.232, 23.521], [2.954, 0.596, 20.112], [4.878, 8.484, 23.519], [7.89, 2.577, 18.78], [1.378, 7.013, 22.132], [4.875, 1.768, 22.128], [4.877, 7.015, 22.13], [3.125, 9.773, 23.882], [2.499, 1.904, 17.834], [8.392, 9.589, 19.922], [8.626, 5.165, 17.952], [0.085, 6.867, 16.846], [7.626, 7.85, 19.38], [2.046, 4.678, 17.918], [10.125, 7.335, 23.948], [3.127, 5.896, 22.425], [10.102, 0.38, 20.238], [1.368, 4.581, 19.779], [2.986, 8.342, 19.542], [9.697, 4.427, 13.3], [6.626, 5.9, 22.422], [6.494, 1.21, 18.418], [10.131, 2.083, 23.941], [6.008, 7.549, 16.798], [8.377, 8.487, 23.52], [8.2, 0.018, 18.099], [8.382, 4.492, 21.942], [1.381, 1.767, 22.123], [1.372, 9.739, 21.934], [6.722, 3.993, 15.952], [6.629, 9.779, 23.891], [5.469, 9.799, 18.065], [4.882, 9.74, 21.936], [10.132, 4.525, 23.899], [1.434, 9.502, 19.785], [3.127, 2.08, 23.948], [1.065, 4.496, 15.504], [1.126, 10.217, 17.922], [4.872, 4.489, 21.942], [4.876, 3.232, 23.523], [6.622, 4.995, 20.198], [6.627, 4.526, 23.893], [2.503, 3.238, 16.192], [6.948, 9.328, 16.576], [9.862, 8.219, 15.46], [4.822, 5.848, 18.263], [8.375, 7.016, 22.131], [10.129, 0.648, 22.415], [6.627, 2.086, 23.944], [1.377, 8.483, 23.519], [6.627, 0.65, 22.416], [3.129, 7.333, 23.951], [10.126, 9.777, 23.89], [8.378, 1.767, 22.128], [8.575, 6.55, 14.913], [3.123, 5.697, 20.346], [1.38, 3.232, 23.521], [1.377, 4.488, 21.94], [2.582, 10.409, 16.369], [2.152, 6.355, 16.4], [10.005, 1.444, 18.256], [9.373, 4.542, 15.691], [7.211, 8.728, 14.597], [6.537, 0.839, 16.268], [1.511, 8.35, 15.108], [10.231, 8.392, 19.605], [9.538, 2.315, 16.171], [6.001, 0.341, 11.998], [5.969, 2.32, 14.7], [6.176, 4.691, 11.797], [7.499, 7.128, 12.486], [8.617, 8.33, 17.002], [9.533, 6.25, 11.95], [9.784, 1.763, 13.588], [0.184, 7.26, 10.463], [5.984, 6.234, 14.38], [2.912, 3.219, 20.134], [5.95, 8.71, 11.626]]}, "structure_after_r2SCAN": {"cell_angstrom": [10.5, 10.5, 29.0], "elements": "O O Si O O O O O O Si Si O Si Si Si O O O Si O O O Si O O O Si Si O O Si O O O Si O Si O O Si O O O O O Si O Si O Si Si O O Si Si Si O O O O O Si O O O O Si Si O O O O Hf Hf O Hf O O Hf O Hf O O Hf Hf O Hf O Hf O O O O O O Hf O O O O O Hf O Hf O O Hf Hf O O Hf O O O O O O O O O Hf O O O O Hf O O Hf Hf Hf O O Hf O Hf Hf O O O O O Hf O Gd Gd Gd Gd O O O O O O Gd Gd O O Gd O O O O Gd", "tags": "10000100011111010100010000011110100100011101110110011100100100010010101011121212111122212122221111112211112121212221212212112212111122222222112211111111111111111111", "positions_angstrom": [[5.259, 4.34, 9.994], [2.27, 1.735, 8.239], [4.449, 5.534, 6.042], [8.019, 7.15, 5.049], [8.524, 3.012, 6.274], [0.402, 4.685, 10.382], [5.318, 6.712, 5.301], [0.569, 9.319, 8.489], [6.514, 10.289, 7.539], [2.913, 0.781, 9.376], [10.124, 1.018, 14.938], [5.895, 8.675, 9.634], [9.051, 2.754, 12.641], [2.398, 10.146, 11.791], [6.81, 8.898, 8.357], [7.458, 2.827, 12.93], [5.598, 1.404, 5.676], [8.343, 9.047, 8.984], [6.651, 0.181, 5.941], [6.735, 7.722, 7.247], [9.37, 0.597, 7.693], [4.799, 2.06, 18.817], [8.494, 4.187, 7.386], [1.124, 5.967, 8.165], [9.398, 8.479, 6.74], [2.342, 7.92, 7.018], [1.857, 1.486, 6.652], [9.524, 3.81, 10.04], [4.194, 1.306, 10.25], [10.336, 2.87, 19.316], [7.136, 6.917, 14.026], [7.057, 4.287, 8.087], [2.266, 7.01, 12.867], [2.818, 5.676, 5.948], [5.484, 4.293, 8.431], [1.219, 1.138, 15.327], [4.62, 2.615, 6.174], [8.17, 0.663, 5.504], [8.886, 5.684, 6.97], [4.582, 1.377, 11.861], [3.864, 1.556, 15.445], [4.754, 6.717, 11.841], [1.88, 10.378, 6.42], [3.271, 0.701, 12.625], [9.515, 2.541, 11.066], [1.06, 6.098, 9.767], [4.791, 5.529, 7.637], [1.244, 8.118, 13.442], [3.778, 4.446, 15.673], [1.972, 9.331, 7.653], [1.638, 6.504, 6.698], [8.278, 4.717, 10.619], [1.792, 0.404, 10.519], [3.256, 7.143, 11.535], [9.27, 1.555, 6.37], [6.573, 7.714, 5.627], [1.275, 9.565, 12.77], [0.367, 1.914, 6.093], [4.869, 4.063, 5.442], [9.656, 9.982, 15.258], [4.868, 2.918, 7.776], [9.285, 6.987, 6.088], [3.149, 9.836, 8.645], [4.849, 2.817, 12.537], [9.59, 3.572, 8.414], [6.321, 9.27, 5.155], [3.217, 1.561, 19.119], [9.541, 9.507, 7.996], [3.373, 8.826, 11.416], [3.066, 2.214, 5.854], [2.584, 6.341, 10.321], [0.346, 6.641, 5.696], [4.634, 4.153, 19.668], [9.176, 6.667, 18.361], [3.405, 7.807, 16.665], [3.078, 0.245, 22.237], [6.753, 0.026, 20.112], [8.328, 9.336, 21.759], [4.533, 7.585, 18.214], [6.577, 6.931, 23.772], [8.429, 3.84, 19.583], [10.22, 7.614, 13.419], [10.035, 5.353, 19.984], [5.563, 5.178, 16.135], [10.078, 5.492, 22.249], [3.074, 4.118, 23.722], [8.331, 2.828, 23.345], [2.891, 0.224, 19.958], [4.829, 8.079, 23.343], [7.798, 2.229, 18.667], [1.329, 6.608, 21.956], [4.826, 1.363, 21.952], [4.828, 6.61, 21.954], [3.076, 9.369, 23.705], [2.431, 1.557, 17.7], [8.361, 9.235, 19.766], [8.533, 4.834, 17.839], [0.006, 6.476, 16.676], [7.587, 7.497, 19.241], [1.98, 4.301, 17.751], [10.076, 6.93, 23.771], [3.078, 5.492, 22.249], [10.051, -0.001, 20.083], [1.313, 4.217, 19.617], [2.895, 7.968, 19.282], [9.601, 4.18, 13.25], [6.577, 5.495, 22.246], [6.436, 0.848, 18.301], [10.082, 1.678, 23.765], [6.01, 7.147, 16.692], [8.328, 8.082, 23.344], [8.134, -0.329, 17.964], [8.333, 4.087, 21.766], [1.332, 1.362, 21.947], [1.323, 9.334, 21.758], [6.705, 3.658, 15.827], [6.58, 9.374, 23.715], [5.392, 9.41, 17.94], [4.833, 9.335, 21.759], [10.083, 4.12, 23.723], [1.374, 9.128, 19.616], [3.078, 1.675, 23.772], [1.057, 4.117, 15.316], [1.064, 9.838, 17.772], [4.823, 4.084, 21.766], [4.827, 2.828, 23.347], [6.564, 4.646, 20.054], [6.578, 4.121, 23.717], [2.457, 2.857, 16.032], [6.863, 8.985, 16.484], [9.829, 7.964, 15.418], [4.753, 5.441, 18.1], [8.326, 6.611, 21.954], [10.08, 0.243, 22.239], [6.578, 1.681, 23.768], [1.328, 8.078, 23.343], [6.578, 0.245, 22.24], [3.08, 6.928, 23.775], [10.077, 9.372, 23.714], [8.329, 1.362, 21.952], [8.488, 6.381, 14.782], [3.08, 5.315, 20.178], [1.331, 2.827, 23.345], [1.328, 4.083, 21.764], [2.624, 10.078, 16.241], [2.119, 5.972, 16.203], [9.985, 1.082, 18.052], [9.327, 4.294, 15.584], [6.883, 8.472, 14.474], [6.443, 0.48, 16.204], [1.439, 8.258, 15.062], [10.187, 8.023, 19.441], [9.422, 2.049, 16.013], [5.762, 0.348, 12.315], [5.95, 1.94, 14.549], [6.115, 4.611, 11.847], [7.402, 6.944, 12.402], [8.549, 7.994, 16.896], [9.47, 6.089, 11.943], [9.724, 1.487, 13.447], [0.12, 7.182, 10.467], [5.946, 5.843, 14.24], [2.844, 2.86, 19.985], [5.928, 8.7, 11.69]]}, "run_times": ["melt and quench of 2 cells with the learned potential PET-MAD, 64 runs (164 atoms): 2,354 to 4,982 s each on 4 vCPUs (AMD EPYC, Intel Xeon).", "r²SCAN relaxation in VASP, 128 runs (164 atoms): 1,077 to 14,718 s each on 16 vCPUs (AMD EPYC, Intel Xeon).", "HSE06 single point in VASP, 4 runs (164 atoms): 1,086 to 1,858 s each on 16 vCPUs (AMD EPYC)."]}